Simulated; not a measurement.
{"formula": "Cs3As2", "space_group": "C2/c", "property": "Bader charges", "method": {"name": "r²SCAN+rVV10, with Bader's analysis of the density", "program": "our DFT code", "known_error": "In our tests on over 100 crystals, our DFT code's and VASP's mean charges of an element differed by 0.01 e in the median, and by about 0.3 e at most, in perchlorates, where our DFT code's match a calculation with all the electrons."}, "notes": ["A Bader charge is not an oxidation state: in a salt it's usually smaller, and in an alloy it also counts how the atoms share the space.", "Our own script averages the atoms' charges, and gives any maximum of the density on a bond between two like atoms of a non-metal or metalloid to those atoms.", "Electrons between the atoms, as in an electride, count as an atom's unless the density has a maximum there."], "caution": "The crystal's structure or ground state is in some doubt; see the notes after the results.", "values": {"mean_charges_e": {"Cs": 0.68, "As": -1.01}, "mean_basin_volumes_Å3": {"Cs": 39.2, "As": 41.5}}, "structure": {"cell": {"a": 9.262, "b": 9.45, "c": 9.452, "beta": 103.75}, "sites": [["Cs", "4e", 0, 0.1685, 0.25], ["Cs", "8f", 0.2098, 0.4575, 0.981], ["As", "8f", 0.0846, 0.2105, 0.6728]], "relaxed_in": "r²SCAN+rVV10", "starting_structure": "a calculated one, made by putting other elements into a structure from the Materials Project or the Crystallography Open Database and relaxing it with the learned potential PET-OMat"}, "ground_state": {"method": "r²SCAN+rVV10", "program": "our DFT code", "energy_above_hull_meV_per_atom": 2, "magnetic_order": "ferromagnetic", "kind_of_order_is_decided_in_this_method": false}, "notes_on_the_results": {"notes": ["The remaining notes are on the crystal's structure and ground state.", "DFT often gives a metal weak moments that the real one lacks, so this one's may not be real."]}, "run_times": {"this_property": ["Our DFT code, r²SCAN+rVV10 single point with Bader charges (10 atoms, 252 k-points, spin-polarised): 85 s on 16 vCPUs (Intel Xeon)."]}}